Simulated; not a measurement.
{"formula": "CuMnP2S6", "space_group": "C2", "property": "refractive index and optical absorption", "method": {"name": "r²SCAN+rVV10 by independent particles, moved to HSE06's gap, without excitons, local fields, phonons or spin–orbit coupling", "program": "dft", "known_error": "We have no test on magnets, and in our tests on 54 other crystals with direct gaps over 1.2 eV, it missed the refractive index measured below the gap by 3% on average."}, "notes": ["HSE06 can hold up moments and open a false gap in a compound that is really a metal, as many with one d electron or a mixed valence are.", "The onsets share the error of HSE06's gap. In our tests on 44 magnetic insulators of 3d metals, HSE06 missed the measured gap, mostly an edge of absorption, by 0.7 eV on average, and was usually too wide.", "The remaining notes are on the crystal's structure and ground state.", "r²SCAN+rVV10 can choose the wrong magnetic order, or give one to a crystal that really has none."], "caution": "Some of these results are doubtful; see the notes after them.", "values": {"refractive_index_at_long_wavelengths": 3.45, "electronic_permittivity": 12.7, "refractive_index_at_589_nm": 1.14, "refractive_index_at_589_nm_by_polarisation": {"along b": 0.05, "nearly perpendicular to the bc plane": 1.03, "at 3° from c": 2.34}, "birefringence_at_long_wavelengths": 2.208, "birefringence_at_589_nm": 2.293, "abbe_number": null, "onset_of_direct_absorption_at_1_per_μm_eV": 1.14, "onset_above_band_gap_eV": 0.1, "onset_of_direct_absorption_at_10_per_μm_eV": 1.17, "direct_absorption_at_589_nm_per_μm": null, "efficiency_of_an_ideal_solar_cell_0.5_μm_thick_by_direct_absorption_percent": 28.5}, "structure": {"cell": {"a": 6.034, "b": 10.13, "c": 6.846, "beta": 109.54}, "sites": [["Cu", "2a", 0, 0, 0], ["Mn", "2a", 0, 0.6558, 0], ["P", "4c", 0.0536, 0.3279, 0.1695], ["S", "4c", 0.245, 0.4925, 0.2601], ["S", "4c", 0.2449, 0.8306, 0.2328], ["S", "4c", 0.2386, 0.1573, 0.2466]], "relaxed_in": "r²SCAN+rVV10", "starting_structure": "a calculated one, made by putting other elements into a structure from the Materials Project or the Crystallography Open Database and relaxing it with the learned potential PET-OMat"}, "ground_state": {"method": "r²SCAN+rVV10", "program": "dft", "energy_above_hull_meV_per_atom": 25, "magnetic_order": "antiferromagnetic"}, "notes_on_the_results": {"notes": ["Every transition is moved up by 0.82 eV, which makes the least direct gap 1.14 eV, as in HSE06. The band gap in HSE06 is 1.04 eV, and without phonons nothing is absorbed between the two.", "The transition across r²SCAN+rVV10's least direct gap is weak: its Kane energy 2|p|²/m is 0.21 eV, as a mean over polarisations. No transition at that point up to 3.0 eV higher has a mean Kane energy of 1 eV. But absorption is strong just above that gap, so the transition across the least direct gap doesn't describe the edge.", "The polarisations' onsets lie close together: their spread, from where one reaches 1 per μm to where all do, is 0.04 eV.", "Up to 8 eV, the mean ε₂, smoothed, has peaks of 36 at 1.3 eV, 1.6 at 2.5 eV and 8.7 at 7.3 eV.", "Light of 589 nm lies above the direct gap, so the index there is the real part of a complex one, which we haven't tested and which can change fast with the wavelength. The mean index rises by 0.3975 from 656 to 486 nm, for an Abbe number of 0.3, which doesn't count, since the crystal absorbs at or near those wavelengths.", "The mean indices, the absorption, its onsets and the efficiency are from n and k averaged over the three principal polarisations, whose permittivities are the eigenvalues of the complex tensor. The electronic permittivity is the mean of those eigenvalues in the static limit, and so needn't be the mean index squared. At 589 nm the three polarisations have indices of 0.05, 1.03 and 2.34, and coefficients 4πk/λ of 40, 24 and 0.30 per μm. Where the polarisations differ much, a real film or powder can be far from their mean, depending on its grains' size and orientation. For the first polarisation, ε₁ is negative, and a flat face would reflect 96% of the light, so the coefficient says how fast light dies away inside the crystal, and not how much of a beam is absorbed. No mean absorption is given at that wavelength, since at least one polarisation both absorbs and has a negative ε₁, with a reflectance of over 90%, so its coefficient is no fair measure of its absorption. Strong transitions at lower photon energies push at least one polarisation's ε₁ near or below zero there. Local fields and those transitions' lifetimes would move and weaken that resonance, so the values at this wavelength are only rough.", "Sunlight (AM1.5G) offers 46.2 mA/cm² above the band gap of 1.04 eV, of which a film 500 nm thick on a mirror, with no reflection at its front, absorbs 41.5 by direct transitions. With only the radiative loss of a perfect absorber with that gap, a film's efficiency would be 28.5%. That is as uncertain as the absorption near the edge.", "At photon energies where a polarisation has a negative ε₁ and an ε₂ under 0.05, it reflects light and hardly absorbs it, so its k counts as zero in the absorption, the onsets and the efficiency.", "The shift exceeds the gap that it corrects, so the strength of the absorption near the edge is uncertain. Where that absorption is strong, the index is uncertain too, even at long wavelengths. In a magnet one shift for all transitions is crude, and those within an ion's own shell, which colour many such crystals, are missing. Its magnetic order, with its orbitals, has less symmetry than the given structure, and so adds to any difference between polarisations. Domains, or warmth, would average that part out. Local fields would lower the index and the absorption most for light polarised perpendicular to its layers. In our tests on four layered semiconductors, that index less the one within the layers was 0.2 to 0.6 too high, so a large birefringence may be half the real one, and a small one many times too small or of the wrong sign.", "The remaining notes are on the crystal's structure and ground state.", "Calculated moments can open a gap as narrow as this crystal's in one that is really a metal, as r²SCAN's do in TaSe₂, though a real gap may also be wider."]}, "run_times": {"this_property": ["HSE06 single point with band energies (20 atoms, 18 k-points, bands at 10 k-points, spin-polarised): 2.2 min on 16 vCPUs (AMD EPYC).", "r²SCAN+rVV10 single point with independent-particle optics, 2 runs (20 atoms, 256 k-points, spin-polarised): 5.7 min (1 k-point for the optics, 35 empty bands) and 65 min (87 empty bands) on 16 vCPUs (AMD EPYC).", "Together these used 19 vCPU-hours."]}}